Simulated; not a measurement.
{"step": "SiHI* → SiI* + H*", "face": "CoSi(100)", "about": "Part of a network of reactions for the thermal atomic layer deposition of CoSi on itself. The slab was cut from the crystal at rev-vdW-DF2's lattice (a = 4.419 Å), and is 7.5 Å thick, with its lowest 50% of atoms held and Co and Si outermost. In rev-vdW-DF2 it had the lowest surface energy, by only 1 to 3%, of 29 endings of 6 low-index faces that aren't polar, each in its smallest cell, at chemical potentials midway between those of the film's equilibria with its two neighbouring solids. In rev-vdW-DF2's tests of this slab with Cl, CO and an adatom, a finer k-mesh than the energies' moved an energy of adsorption by up to 0.008 eV (0.5%), a wider cell (where the site was the same) by 0.005 eV (0.3%), and more held layers by 0.01 eV (0.7%), where the percentages are of those energies' mean size. The clean slab has no moment in rev-vdW-DF2, but r²SCAN+rVV10 has a magnetic state that is 20 meV an atom lower, which isn't used.", "method": "Plane-wave PAW DFT in our DFT code. rev-vdW-DF2 made the structures and vibrations, from starts that learned potentials proposed, and r²SCAN+rVV10, optB88-vdW and RPBE are single points on those structures. optB88-vdW is close kin to rev-vdW-DF2, so their agreement shows little, and RPBE has no dispersion, so it binds large fragments too weakly. A star marks what is adsorbed. Each fragment is alone in its cell on a clean face, where a film that grows is crowded and rough. Energies are electronic, with no zero-point energy unless they say so. The slab is Co48Si48, with its lowest 48 atoms held, in a cell of 1.17 nm² by 22.5 Å, with a dipole correction. Its k-mesh is 2×2 shifted for structures and 3×3 for energies, which are extrapolated from a Gaussian smearing of 0.2 eV. Each energy had a search for lower electronic states. rev-vdW-DF2's also tested for a magnet, and the other methods have spin only where it found one. Wavenumbers are with the slab held still, so by the reduced mass the stretch of a bond to one of its atoms is too low, by up to about half where that atom is much the lighter. Reactants and products are each at their lowest found, and apart, from runs that aren't among those timed here. Atoms count as bonded within 1.22 times the sum of their covalent radii plus 0.1 Å, and hollows of different stacking aren't told apart.", "search": "The learned potential PET-MAD began 18 scans and 40 guesses with the bonds half made, and refined the lowest, which it also tried at 24 other places. Another learned potential climbed from 32 copies of the lowest tops. DFT tried 2 of the lowest paths, and a lower one may exist. Moves between sites and conformers are taken to be faster than the step. One calculator jumped between all these structures, which is the likely cause of any warning on its trajectory's energy.", "known_errors": ["Against 15 barriers of small molecules on Ru, Rh, Ir and NiAl, derived from measurements (three are those of functionals that match molecular beams, one of them RPBE), the mean absolute error was 0.41 eV (46% of the mean size) in rev-vdW-DF2, 0.50 (55%) in r²SCAN+rVV10, 0.35 (39%) in optB88-vdW and 0.16 (18%) in RPBE. On average rev-vdW-DF2 put the 7 from the gas 0.56 eV (77%) too low, the 5 splittings on the surface 0.29 eV (31%) too low and the 3 recombinations 0.28 eV (22%) too high. In rev-vdW-DF2, 29 differences between them of over 0.2 eV (0.87 on average) were 58% off, and 86% had the right sign. So rev-vdW-DF2 missed our pass mark (0.2 eV and 25%, with differences under 50% off and 85% right in sign). RPBE met it. Trends between faces are barely tested. No measured case had a halogen, a precursor or a large ligand, or was on Mo or a silicide.", "A random 162 steps were searched again on PET-MAD alone, about three times as hard and from another seed. In rev-vdW-DF2 its top was over 0.1 eV lower (about 14% of a typical barrier) in 24, and that much higher in 11. Only 10 of the lower ones were converged saddles that lead to the products, and those were at most 0.5 eV lower.", "As a test of the program alone, VASP made r²SCAN+rVV10 single points on the same structures for 1099 steps of smaller fragments without spin. Its barriers differed from our DFT code's by a mean 0.004 eV (0.6% of their mean size), and by at most 0.03."], "outcome": "The top is a saddle that was converged on DFT's forces, with a negative curvature along its mode. DFT relaxations from its two sides gave the structures before and after it. Those could stop at 0.05 eV/Å, so either may be a shelf and no true minimum.", "top_above_the_reactants_eV": {"rev-vdW-DF2": 0.09, "r²SCAN+rVV10": 0.15, "optB88-vdW": 0.09, "RPBE": 0.08, "range": "0.07 eV, 68% of their mean size (0.06 eV without RPBE)"}, "reaction_energy_eV": {"rev-vdW-DF2": 0.0, "r²SCAN+rVV10": 0.03, "optB88-vdW": -0.03, "RPBE": -0.02, "range": "0.06 eV, of values near zero (0.06 eV without RPBE)", "signs": "too near zero to tell"}, "rates": {"about": "By transition-state theory, at kT/h over the highest in free energy of the top and the two sides, with no tunnelling, diffusion or count of equivalent paths. Where two fragments meet, a constant is per site, and is to be multiplied by both coverages. The adsorbate's atoms vibrate harmonically on a rigid slab, with imaginary modes and those under 50 cm⁻¹ raised to that, which understates the entropy of what is loosely bound.", "°C": [200, 300, 400], "forward": {"rev-vdW-DF2_zero_point_change_to_the_top_eV": -0.02, "rev-vdW-DF2_prefactor_over_the_top_at_300_°C_per_s": "6.7e+12", "log10_rate_constant_per_s": {"rev-vdW-DF2": [12.0, 12.2, 12.3], "r²SCAN+rVV10": [11.4, 11.7, 11.9], "optB88-vdW": [12.0, 12.2, 12.3], "RPBE": [12.1, 12.2, 12.3], "range": [0.7, 0.5, 0.4], "range_without_RPBE": [0.6, 0.5, 0.4]}}, "backward": {"rev-vdW-DF2_zero_point_change_to_the_top_eV": -0.04, "rev-vdW-DF2_prefactor_over_the_top_at_300_°C_per_s": "1.4e+13", "log10_rate_constant_per_s": {"rev-vdW-DF2": [12.5, 12.7, 12.8], "r²SCAN+rVV10": [12.3, 12.5, 12.7], "optB88-vdW": [12.3, 12.5, 12.6], "RPBE": [12.4, 12.6, 12.8], "range": [0.2, 0.2, 0.2], "range_without_RPBE": [0.2, 0.2, 0.2]}}}, "in_rev-vdW-DF2": {"apart": {"SiHI*": "Si to 2 Co and 3 Si; H to 1 Co; I to 1 Co", "H*": "H to 1 Co and 1 Si", "SiI*": "Si to 2 Co and 3 Si; I to 1 Co"}, "along_the_path": {"before": {"eV_against_the_top_on_the_structures_mesh": 0.0, "parting_Si1–H2_Å": 1.85, "bonded": "Si to 2 Co and 3 Si; H to 1 Co; I to 1 Co and 1 Si"}, "top": {"eV_against_the_top_on_the_structures_mesh": 0.0, "parting_Si1–H2_Å": 2.04, "bonded": "Si to 2 Co and 3 Si; H to 1 Co; I to 1 Co and 1 Si"}, "after": {"eV_against_the_top_on_the_structures_mesh": -0.14, "parting_Si1–H2_Å": 3.12, "bonded": "Si to 2 Co and 3 Si; H to 1 Co and 1 Si; I to 1 Co"}}, "at_the_top": {"bonds_to_the_slab_Å": {"Si1–Co(s)": [2.32, 2.41], "Si1–Si(s)": [2.66, 2.67, 2.83], "H2–Co(s)": [1.53], "I3–Co(s)": [2.59], "I3–Si(s)": [3.12]}, "own_bonds_Å": {"Si1–I3": 2.88}, "bader_charge_e": -0.03, "bader_charges_e": {"Si1": 0.45, "H2": -0.2, "I3": -0.28}, "work_function_eV": {"clean": 4.79, "with_it": 4.87}, "d_band_centre_of_the_bonded_atoms_when_clean_eV": -1.15, "largest_move_of_a_slab_atom_Å": 0.17, "wavenumbers_cm-1": "191i 29 58 104 153 174 272 368 1769", "structure_Å": "Si1 0.00 0.00 1.38; H2 -0.03 -2.03 1.61; I3 -2.57 0.63 2.51; Co(s) -0.63 0.48 -0.90; Si(s) 1.56 -0.43 -0.75; Si(s) -2.19 -1.07 -0.08; Si(s) 0.98 2.11 0.08; Co(s) 0.00 -1.93 0.08; Co(s) -3.13 1.05 0.02"}}, "run_times": ["a search for a fragment's poses with the learned potential PET-MAD (99 atoms): 226 s on 16 vCPUs (AMD EPYC).", "a search for a step's saddles with the learned potential PET-MAD (99 atoms): 1,293 s on 16 vCPUs (AMD EPYC).", "rev-vdW-DF2 search for a saddle and its ends in our DFT code, with the learned potential PET-MAD choosing the steps, 3 runs (99 atoms): 247 to 1,527 s each on 16 vCPUs (AMD EPYC).", "rev-vdW-DF2 relaxation of a slab in our DFT code (96 atoms): 26 s on 16 vCPUs (AMD EPYC).", "rev-vdW-DF2 single point on a slab in our DFT code, with a search for lower electronic states, 3 runs (96 to 99 atoms): 20 to 588 s each on 16 vCPUs (AMD EPYC).", "r²SCAN+rVV10 single point on a slab in our DFT code, with a search for lower electronic states, 2 runs (96 to 99 atoms): 140 to 259 s each on 16 vCPUs (AMD EPYC).", "optB88-vdW single point on a slab in our DFT code, with a search for lower electronic states, 2 runs (96 to 99 atoms): 38 to 71 s each on 16 vCPUs (AMD EPYC).", "RPBE single point on a slab in our DFT code, with a search for lower electronic states, 2 runs (96 to 99 atoms): 33 to 60 s each on 16 vCPUs (AMD EPYC).", "searches for saddles and their ends with a learned potential, and not DFT (99 atoms): 23 s on one shared H100.", "rev-vdW-DF2 force constants of an adsorbate by finite differences in our DFT code (99 atoms): 373 s on 16 vCPUs (AMD EPYC)."]}